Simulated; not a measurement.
{"formula": "BaGeO3", "space_group": "Pm-3m", "property": "Bader charges", "method": {"name": "r²SCAN, with Bader's analysis of the density", "program": "our DFT code", "known_error": "In our tests on over 100 crystals, our DFT code's and VASP's mean charges of an element differed by 0.01 e in the median, and by about 0.3 e at most, in perchlorates, where our DFT code's match a calculation with all the electrons."}, "notes": ["A Bader charge is not an oxidation state: in a salt it's usually smaller, and in an alloy it also counts how the atoms share the space.", "Our own script averages the atoms' charges, and gives any maximum of the density on a bond between two like atoms of a non-metal or metalloid to those atoms.", "Electrons between the atoms, as in an electride, count as an atom's unless the density has a maximum there."], "caution": "The crystal's structure or ground state is in some doubt; see the notes after the results.", "structure": {"cell": {"a": 3.917}, "sites": [["Ba", "1a", 0, 0, 0], ["Ge", "1b", 0.5, 0.5, 0.5], ["O", "3c", 0, 0.5, 0.5]], "relaxed_in": "r²SCAN", "starting_structure": "a guess, made by putting other elements into a known structure and scaling its cell"}, "values": {"mean_charges_e": {"Ba": 1.57, "Ge": 2.47, "O": -1.35}, "mean_basin_volumes_Å3": {"Ba": 19.2, "Ge": 6.6, "O": 11.4}}, "ground_state": {"method": "r²SCAN", "program": "our DFT code", "energy_above_hull_meV_per_atom": 196, "magnetic_order": "none"}, "notes_on_the_results": {"notes": ["The remaining notes are on the crystal's structure and ground state.", "The crystal's relaxation began in space group Pnma with 20 atoms in the primitive cell, and ended within 0.03 Å of the higher symmetry of space group Pm-3m.", "The crystal lies 196 meV per atom above another structure of this formula, one from OQMD in space group C2/c.", "Another structure of this formula, one from the Materials Project in space group P2_12_12_1, lies 181 meV per atom below the crystal.", "The ground state's bands, in r²SCAN, touch or overlap only slightly, and that functional can close a real gap."]}, "run_times": {"this_property": ["Our DFT code, r²SCAN single point with Bader charges (5 atoms, 1,458 k-points): 6 s on 4 vCPUs (AMD EPYC)."]}}